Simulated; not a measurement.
{"formula": "La2NiGa4Sn2", "space_group": "I4/mmm", "property": "plasma frequency and Fermi velocity", "method": {"name": "r²SCAN", "program": "The DFT code and BoltzTraP2 26.3.1", "known_error": "In our tests on 28 metals, its plasma frequencies missed the measured ones by 13% in the median and were mostly too high, most of all in the magnets Fe and FeSn, at 1.7 and 2.6 times the measured."}, "notes": ["BoltzTraP2 interpolated the bands from 4531 irreducible k-points. The sums over the Fermi surface are at 300 K, without spin–orbit coupling. The plasma frequency is Drude's, unscreened. All electrons are taken to have one mean free path λ, which isn't calculated. Correlations that make electrons heavier are left out.", "The remaining notes are on the crystal's structure and ground state.", "r²SCAN puts grey tin, the reference for Sn, about 0.1 eV per atom too far below white tin, the metal (against the real difference in Mehl et al., arXiv:2010.07168). So a metal's formation energy can be about 0.1 eV too high for each Sn atom, as our fit to measured intermetallics also finds, with a wide scatter. That changes its energy above the hull only where elemental Sn is a competing phase."], "values": {"plasma_frequency_eV": 3.83, "rms_fermi_velocity_1e5_m_per_s": 4.94, "resistivity_times_mean_free_path_1e-16_ohm_m2": 18.1, "lowest_plasma_frequency_eV": 3.72, "highest_plasma_frequency_eV": 3.88, "resistivity_times_mean_free_path_along_best_axis_1e-16_ohm_m2": 17.9, "resistivity_times_mean_free_path_along_worst_axis_1e-16_ohm_m2": 18.5}, "structure": {"cell": {"a": 6.523, "c": 9.164}, "sites": [["La", "4d", 0, 0.5, 0.25], ["Ni", "2a", 0, 0, 0], ["Ga", "8h", 0.2715, 0.2715, 0], ["Sn", "4e", 0, 0, 0.2813]], "relaxed_in": "r²SCAN", "starting_structure": "a calculated one from the Alexandria database"}, "ground_state": {"method": "r²SCAN", "program": "dft", "energy_above_hull_meV_per_atom": 131, "magnetic_order": "none"}, "notes_on_the_results": {"notes": ["The plasma frequency is 3.88 eV in the ab plane and 3.72 along c, with a root mean square of 3.83. On their own k-mesh, these sums have 0.50 states per eV and atom at the Fermi level.", "The resistivity times λ is 17.9 × 10⁻¹⁶ Ω m² in the ab plane and 18.5 along c, with a harmonic mean of 18.1."]}, "run_times": {"this_property": ["r²SCAN single point with band energies, 2 runs (9 atoms, 6×6×6 k-mesh): 9 s (bands at 40 k-points) and 14 s (bands at 102 k-points) on 4 vCPUs (AMD EPYC).", "r²SCAN single point with band energies, 10 runs (9 atoms, 6×6×6 k-mesh): from 14 s (bands at 320 k-points) to 92 s (bands at 1,639 k-points) on 16 vCPUs, summing to 6.2 min.", "BoltzTraP2, band interpolation and Boltzmann transport, 5 runs (9 atoms, 4 bands): from 5 s (40 irreducible k-points) to 16 s (1,639 irreducible k-points) on 4 vCPUs (AMD EPYC), summing to 39 s.", "BoltzTraP2, band interpolation and Boltzmann transport (9 atoms, 4 bands, 4,531 irreducible k-points): 1.8 min on 32 vCPUs (AMD EPYC).", "Together these used 2.7 vCPU-hours."]}}